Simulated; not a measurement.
{"material": "amorphous Ti₇₆La₂₄ oxide", "nominal_atomic_percent": {"La": 8.33, "O": 65.28, "Ti": 26.39}, "how_its_cells_were_made": "The learned potential PET-MAD-S 1.6 cooled 6 melts of about 98 atoms (starting temperature 3200 to 3800 K) at 71 to 83 K/ps, with its pressure corrected to DFT's, to 45% of their starting temperature, and then to 300 K in a few ps. VASP, in r²SCAN+rVV10 without spin, then relaxed each glass's atoms and volume at 0 K. Springs kept the hot anions from pairing. So fast a quench leaves more disorder than a real glass has, and the composition may really crystallise or unmix.", "cell": "Number 6 of 6. One cell's values scatter about the glass's.", "atoms_in_the_cell": {"La": 8, "O": 64, "Ti": 26}, "structure": {"method": "A learned potential's quench, last relaxed in r²SCAN+rVV10 by our DFT code.", "cubic_cell_side_angstrom": 10.727, "positions_angstrom": {"La": [[4.27, 7.44, 2.06], [9.14, 9.27, 9.24], [2.42, 9.92, 10.08], [6.87, 1.99, 9.13], [6.43, 0.03, 2.4], [10.7, 2.29, 7.96], [0.73, 3.33, 4.59], [6.52, 4.14, 1.81]], "O": [[1.08, 5.65, 2.94], [0.61, 3.35, 2.0], [4.76, 1.92, 3.18], [2.02, 1.11, 3.89], [2.64, 7.9, 3.68], [10.06, 1.35, 0.86], [9.76, 7.83, 7.3], [8.96, 0.6, 7.96], [4.0, 0.87, 9.67], [6.45, 8.27, 2.33], [0.62, 1.45, 5.98], [5.56, 2.4, 0.41], [0.09, 7.47, 5.19], [1.08, 6.61, 7.97], [2.58, 7.13, 10.41], [8.19, 7.55, 0.15], [8.97, 2.92, 9.43], [4.62, 9.71, 6.61], [8.17, 8.1, 4.1], [10.18, 1.2, 3.47], [6.45, 3.58, 4.44], [2.04, 4.04, 10.6], [2.99, 2.39, 1.39], [3.25, 5.42, 8.54], [5.44, 6.9, 10.72], [9.58, 4.62, 6.32], [3.8, 5.15, 1.43], [4.16, 10.31, 4.2], [0.1, 9.4, 0.21], [2.99, 3.87, 3.74], [5.53, 5.76, 3.2], [7.54, 9.29, 6.62], [8.05, 6.03, 2.49], [8.71, 5.96, 8.75], [1.63, 0.39, 1.41], [6.8, 0.37, 4.71], [9.0, 4.03, 1.15], [1.76, 9.6, 5.65], [2.79, 7.47, 6.43], [7.39, 5.88, 5.47], [4.21, 4.8, 6.07], [8.58, 2.25, 5.84], [0.48, 9.47, 3.22], [6.84, 3.78, 7.21], [4.07, 10.15, 1.61], [4.38, 8.71, 8.95], [0.92, 9.45, 8.26], [4.37, 2.1, 5.86], [4.73, 3.28, 8.82], [1.47, 4.37, 6.51], [9.41, 4.03, 3.59], [7.65, 2.02, 2.25], [1.39, 1.56, 9.69], [6.37, 0.68, 7.18], [5.63, 6.13, 8.34], [8.65, 9.79, 1.8], [5.15, 7.8, 4.75], [0.06, 4.58, 8.82], [6.79, 10.39, 9.54], [7.07, 8.09, 8.6], [9.63, 10.15, 5.48], [10.1, 7.31, 2.33], [7.21, 4.79, 10.27], [10.67, 5.7, 0.31]], "Ti": [[3.95, 2.45, 10.35], [2.43, 4.32, 2.04], [7.82, 4.0, 5.65], [6.04, 9.53, 8.12], [8.89, 8.5, 5.68], [1.4, 5.57, 9.9], [3.29, 0.77, 2.61], [10.07, 5.85, 7.53], [3.68, 8.74, 5.21], [10.46, 10.32, 1.69], [9.93, 5.36, 2.23], [9.15, 4.57, 10.07], [2.64, 5.62, 6.84], [1.13, 2.04, 0.68], [1.02, 8.32, 6.9], [5.2, 0.46, 5.59], [4.62, 3.26, 4.53], [5.21, 4.52, 7.62], [0.81, 7.6, 3.55], [0.7, 0.12, 4.74], [8.14, 0.53, 6.26], [4.18, 6.98, 9.39], [7.04, 6.6, 9.7], [6.65, 6.82, 4.15], [9.38, 2.41, 2.37], [8.25, 7.9, 1.96]]}}, "density": {"method": "The volume that VASP's r²SCAN+rVV10 gave after the learned potential's quench.", "known_error": "It was 4% from the measured density (root mean square) in 45 oxide glasses and dense films.", "g_per_cm3": 4.55}, "thermal_conductivity": {"method": "Calculated by the harmonic theory of Allen and Feldman, in r²SCAN+rVV10 without spin, by our plane-wave PAW DFT code. That relaxed the cell's atoms again at its volume, to 0.003 eV/Å, and found its force constants by perturbation theory, at 500 eV and Γ. They were interpolated to 4×4×4 wavevectors, with the long-ranged forces of the Born charges. A mode's diffusivity sums its couplings to the others by the heat flux, and we gave that sum's delta function a Gaussian's standard deviation of 1.2 meV, which is four spacings of the lower half of the modes. The modes have Bose–Einstein statistics, and the structure is frozen at every temperature. Anharmonicity, the long free paths of sound waves, any electrons' heat and a film's interfaces are left out.", "known_error": "It usually reads low, and it failed its check on films. For about 55 bulk oxide glasses at room temperature, it gave a median 0.8 of the measured value, and 0.65 to 1.1 for eight in ten. About a quarter of those were measured as diffusivities, which we multiplied by our own heat capacities. For 19 oxide and nitride films the median was 0.8 too, but that range was 0.5 to 1.6, and it predicted the changes between one laboratory's films no better than assuming none. In–Zn and In–Ga–Zn oxides read 0.45 to 0.75, and no oxide of Hf or Zr could be checked. Other temperatures are nearly unchecked, and the cold values can be much lower still, as Si₃N₄'s was at 100 K.", "cautions": ["Some of these results are doubtful; see the notes after them."], "at_300_k_w_per_m_k": 0.939, "along_x_y_and_z_at_300_k_w_per_m_k": [1.01, 0.975, 0.836], "by_temperature_w_per_m_k": {"100 K": 0.43, "150 K": 0.621, "200 K": 0.763, "250 K": 0.865, "300 K": 0.939, "400 K": 1.03, "500 K": 1.08, "600 K": 1.12}, "notes_on_the_results": {"cautions": ["In this cell, some interpolated modes away from Γ are imaginary, and are left out."]}}, "dielectric_response": {"method": "Perturbation theory in r²SCAN+rVV10 by our DFT code, on a shifted 2×2×2 mesh, with the ions' part from the harmonic modes at Γ. One soft mode can dominate that part in a cell.", "known_error": "These weren't themselves checked against measurements. In 356 oxide cells both constants were a median 2% above those of a method in VASP, whose static constant erred by about 25% against measured oxides. That one was 1.6 to 1.8 times too high for five of nine films with much La or Zr, and only 0.4 to 0.6 of the four highest measured constants, those of Nb₂O₅, SrTa₂O₆, LaLuO₃ and a bismuth borate.", "electronic_dielectric_constant": 4.98, "static_dielectric_constant": 28.5, "mean_born_charges_e": {"La": 4.5, "O": -2.58, "Ti": 4.96}}, "run_times": ["r²SCAN+rVV10 relaxation, perturbation theory with a field and Allen–Feldman sums in our DFT code (98 atoms): 543 s on 16 vCPUs (AMD EPYC)."]}